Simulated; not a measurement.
{"material": "In(101) on Li₂SiO₃(100) (lithium metasilicate structure)", "family": "metal films on oxides and halides", "design": {"metal": "In(101)", "substrate": "Li2SiO3(100)"}, "interface": "In(101) on Li₂SiO₃(100) (lithium metasilicate structure)", "metal_structure": "body-centred tetragonal", "model": "A clean film on a clean face, at 0 K. It is strained to a common cell with at least six of its atoms to a layer, and never to a smaller one or a multiple of that, even where the two lattices match, so it usually meets the face at many different sites. The work of adhesion is the work to part them, or twice the metal's surface energy if that is less. The contact angle follows from it by the Young–Dupré equation.", "method": "r²SCAN+rVV10 with PAW at 450 eV, in the DFT code. The learned potential PET-MAD searched for the face's reconstruction and the film's placing, and DFT relaxed the lowest that it found, with the ceramic's lower half held and the film's outer layers rigid. There is no dipole correction. Each material's crystal and surface energy, and an insulator's band edges, were calculated once beforehand, and aren't among this design's timed runs.", "check_against_measurements": {"summary": "The work of adhesion was compared with published wetting, mostly read at second hand (Harding 1970, Ogino 1973, Li 1992, Gladkikh 2015, and others). Nearly all is of liquid drops, whose works were divided by 0.78, the median ratio of the liquids' measured tensions to the calculated surface energies. On 46 pairs, changes were 0.73 J/m² off, against 0.84 for predicting none, but changes of substrate alone were no better than predicting none, and Fe, Co and Ni on silica came out about 1 J/m² too low. So the least change is supported only for a change of metal. A single contact angle, fitted to all pairs, does better, at 0.60. Pairs that reacted in the laboratory were left out, though some are allowed here, such as Ti on MgO. The angle was not scored, and the height and the barrier are unchecked. Three pairs that were found later, on Y₂O₃ and BaTiO₃, were missed by 0.4 to 0.6 J/m², and leave those figures nearly as they are. Only 16 of the listed crystals were compared, so the rest are unchecked, as are films of Sb, Bi and compounds.", "properties": {"work of adhesion": {"bar": "missed, with an error in a change of 0.73 J/m² where at most 0.45 was allowed, and 73% of signs right where 80% were needed", "least_change_taken_as_resolved": "0.8 J/m²"}}, "failed": {"a work of adhesion's change between two substrates": "an error in a change of 0.68 J/m², against a bar of 0.45 and 0.60 for predicting no change"}}, "caution": "Some of these results are doubtful; see the notes after them.", "work_of_adhesion_J_per_m2": 0.35, "work_to_part_J_per_m2": 0.35, "work_to_part_before_sides_relax_J_per_m2": 0.47, "work_to_part_by_PET_MAD_J_per_m2": 0.15, "given_back_as_sides_relax_J_per_m2": {"film": 0.09, "ceramic": 0.04}, "contact_angle_degrees": 109, "metal_surface_energy_J_per_m2": 0.52, "ceramic_surface_energy_mean_of_both_faces_J_per_m2": 0.81, "first_layer_above_highest_ceramic_atom_angstrom": 2.63, "first_layer_to_nearest_ceramic_atom": {"In–Li": {"least_angstrom": 3.07, "mean_angstrom": 3.2, "film_atoms": 10, "film_atoms_near_the_least": 10, "near_means_within_angstrom": 0.35}, "In–O": {"least_angstrom": 2.47, "mean_angstrom": 3.14, "film_atoms": 10, "film_atoms_near_the_least": 4, "near_means_within_angstrom": 0.35}, "In–Si": {"least_angstrom": 3.66, "mean_angstrom": 4.4, "film_atoms": 10, "film_atoms_near_the_least": 3, "near_means_within_angstrom": 0.35}}, "in_the_top_angstrom_of_a_cell_of_the_bare_face": "2 Li and 2 O", "area_angstrom2": 99.3, "film_principal_strains": [0.0485, -0.0027], "angle_as_laid_between_film_shortest_in_plane_bond_and_face_shortest_repeat_degrees": 81.7, "k_mesh": [3, 3, 1], "electron_barrier_with_HSE06_edges_eV": 3.04, "ceramic_HSE06_gap_on_its_mesh_eV": 7.23, "barrier_range_over_the_middle_atoms_eV": 0.21, "barrier_definition": "The bulk's HSE06 conduction edge, lined up on the electrostatic potential at the slab's middle atoms, less the slab's r²SCAN+rVV10 Fermi level. The range is the span of those atoms' line-ups. That span is between single sites of a thin, relaxed slab, and isn't the mean's error. In 173 test designs the innermost atoms alone moved the mean by at most about 0.25 eV.", "bulk_HSE06_and_r2SCAN_edges_seconds_on_16_CPUs": 12, "crystals": ["Li₂SiO₃ is indexed in Cmc21, with a = 9.319 Å, b = 5.339 Å, c = 4.650 Å, as DFT relaxed it. It started from the Crystallography Open Database's entry 1572506, which PET-MAD relaxed first."], "structure_relaxed_by_PET_MAD": {"cell_angstrom": [[0.0, -9.301, 0.0], [10.679, -4.65, 0.0], [0.0, 0.0, 29.479]], "elements": ["Li", "Li", "Li", "Li", "Li", "Li", "Li", "Li", "O", "O", "O", "O", "O", "O", "O", "O", "Si", "Si", "Si", "Si", "Si", "Si", "Si", "Si", "O", "O", "O", "O", "O", "O", "O", "O", "O", "O", "O", "O", "O", "O", "O", "O", "Li", "Li", "Li", "Li", "Li", "Li", "Li", "Li", "Li", "Li", "Li", "Li", "Li", "Li", "Li", "Li", "O", "O", "O", "O", "O", "O", "O", "O", "Si", "Si", "Si", "Si", "Si", "Si", "Si", "Si", "O", "O", "O", "O", "O", "O", "O", "O", "O", "O", "O", "O", "O", "O", "O", "O", "Li", "Li", "Li", "Li", "Li", "Li", "Li", "Li", "In", "In", "In", "In", "In", "In", "In", "In", "In", "In", "In", "In", "In", "In", "In", "In", "In", "In", "In", "In", "In", "In", "In", "In", "In", "In", "In", "In", "In", "In", "In", "In", "In", "In", "In", "In", "In", "In", "In", "In"], "positions_angstrom": [[0.801, -6.996, 5.5], [0.801, -2.345, 5.5], [6.141, -6.996, 5.5], [6.141, -11.646, 5.5], [4.538, -9.321, 5.5], [4.538, -4.671, 5.5], [9.878, -9.321, 5.5], [9.878, -4.671, 5.5], [0.988, -8.863, 5.651], [0.988, -4.212, 5.651], [6.327, -8.863, 5.651], [6.327, -4.212, 5.651], [4.352, -6.538, 5.651], [4.352, -11.188, 5.651], [9.691, -6.538, 5.651], [9.691, -11.188, 5.651], [3.597, -6.943, 6.988], [3.597, -2.292, 6.988], [8.936, -6.943, 6.988], [8.936, -11.593, 6.988], [1.743, -9.268, 6.988], [1.743, -4.618, 6.988], [7.082, -9.268, 6.988], [7.082, -4.618, 6.988], [3.294, -8.6, 6.983], [3.294, -3.95, 6.983], [8.633, -8.6, 6.983], [8.633, -3.95, 6.983], [2.046, -6.275, 6.983], [2.046, -1.625, 6.983], [7.385, -6.275, 6.983], [7.385, -10.926, 6.983], [4.328, -6.565, 8.359], [4.328, -1.914, 8.359], [9.667, -6.565, 8.359], [9.667, -11.215, 8.359], [1.012, -8.89, 8.359], [1.012, -4.24, 8.359], [6.351, -8.89, 8.359], [6.351, -4.24, 8.359], [4.501, -9.295, 8.622], [4.501, -4.645, 8.622], [9.841, -9.295, 8.622], [9.841, -4.645, 8.622], [0.838, -6.97, 8.622], [0.838, -2.32, 8.622], [6.178, -6.97, 8.622], [6.178, -11.621, 8.622], [3.496, -6.976, 10.023], [3.501, -2.325, 10.019], [8.829, -6.972, 10.024], [8.837, -11.626, 10.02], [1.844, -9.296, 10.015], [1.833, -4.656, 10.029], [7.16, -9.307, 10.018], [7.182, -4.644, 10.028], [3.698, -8.895, 10.297], [3.687, -4.25, 10.365], [8.998, -8.9, 10.328], [9.042, -4.236, 10.305], [1.646, -6.576, 10.362], [1.653, -1.912, 10.301], [6.97, -6.56, 10.362], [6.982, -11.227, 10.336], [0.896, -6.947, 11.717], [0.918, -2.308, 11.655], [6.248, -6.961, 11.723], [6.254, -11.603, 11.7], [4.388, -9.281, 11.677], [4.425, -4.624, 11.725], [9.744, -9.274, 11.682], [9.743, -4.628, 11.68], [0.611, -8.597, 11.761], [0.614, -3.966, 11.656], [5.94, -8.611, 11.728], [5.971, -3.959, 11.744], [4.703, -6.279, 11.769], [4.706, -10.936, 11.705], [10.052, -6.284, 11.677], [10.026, -10.932, 11.725], [1.63, -6.481, 13.074], [1.669, -1.96, 13.008], [7.015, -6.591, 13.08], [7.013, -11.176, 13.044], [3.586, -8.894, 12.992], [3.686, -4.184, 13.082], [9.011, -8.835, 13.036], [8.952, -4.259, 13.006], [1.831, -9.409, 13.264], [1.83, -4.531, 13.217], [7.193, -9.284, 13.166], [7.191, -4.698, 13.261], [3.441, -7.04, 13.232], [3.471, -2.254, 13.2], [8.871, -6.921, 13.213], [8.807, -11.706, 13.235], [12.058, -17.468, 16.19], [11.266, -14.433, 16.213], [11.405, -11.418, 15.383], [9.154, -18.553, 15.625], [15.085, -18.18, 15.497], [14.558, -14.904, 16.216], [14.294, -11.774, 16.306], [8.172, -13.908, 16.331], [17.41, -15.912, 15.655], [17.308, -21.196, 15.665], [10.905, -16.326, 18.772], [9.988, -12.953, 18.705], [8.939, -9.875, 18.669], [7.807, -16.009, 18.665], [14.172, -16.833, 18.69], [13.183, -13.524, 18.743], [12.118, -19.597, 18.599], [17.35, -17.23, 18.726], [16.474, -14.019, 18.606], [15.397, -19.921, 18.793], [10.704, -18.238, 21.28], [9.636, -14.983, 21.28], [8.569, -11.727, 21.28], [7.501, -17.773, 21.28], [13.908, -18.703, 21.28], [12.84, -15.448, 21.28], [11.772, -12.192, 21.28], [17.112, -19.168, 21.28], [16.044, -15.913, 21.28], [14.976, -12.657, 21.28], [12.519, -17.267, 23.979], [11.451, -14.012, 23.979], [10.383, -10.756, 23.979], [9.315, -16.802, 23.979], [15.722, -17.732, 23.979], [14.654, -14.477, 23.979], [13.587, -20.522, 23.979], [8.247, -13.547, 23.979], [17.858, -14.942, 23.979], [16.79, -20.988, 23.979]]}, "structure_relaxed_by_DFT": {"cell_angstrom": [[0.0, -9.301, 0.0], [10.679, -4.65, 0.0], [0.0, 0.0, 29.479]], "elements": ["Li", "Li", "Li", "Li", "Li", "Li", "Li", "Li", "O", "O", "O", "O", "O", "O", "O", "O", "Si", "Si", "Si", "Si", "Si", "Si", "Si", "Si", "O", "O", "O", "O", "O", "O", "O", "O", "O", "O", "O", "O", "O", "O", "O", "O", "Li", "Li", "Li", "Li", "Li", "Li", "Li", "Li", "Li", "Li", "Li", "Li", "Li", "Li", "Li", "Li", "O", "O", "O", "O", "O", "O", "O", "O", "Si", "Si", "Si", "Si", "Si", "Si", "Si", "Si", "O", "O", "O", "O", "O", "O", "O", "O", "O", "O", "O", "O", "O", "O", "O", "O", "Li", "Li", "Li", "Li", "Li", "Li", "Li", "Li", "In", "In", "In", "In", "In", "In", "In", "In", "In", "In", "In", "In", "In", "In", "In", "In", "In", "In", "In", "In", "In", "In", "In", "In", "In", "In", "In", "In", "In", "In", "In", "In", "In", "In", "In", "In", "In", "In", "In", "In"], "positions_angstrom": [[0.801, -6.996, 5.5], [0.801, -2.345, 5.5], [6.141, -6.996, 5.5], [6.141, -11.646, 5.5], [4.538, -9.321, 5.5], [4.538, -4.671, 5.5], [9.878, -9.321, 5.5], [9.878, -4.671, 5.5], [0.988, -8.863, 5.651], [0.988, -4.212, 5.651], [6.327, -8.863, 5.651], [6.327, -4.212, 5.651], [4.352, -6.538, 5.651], [4.352, -11.188, 5.651], [9.691, -6.538, 5.651], [9.691, -11.188, 5.651], [3.597, -6.943, 6.988], [3.597, -2.292, 6.988], [8.936, -6.943, 6.988], [8.936, -11.593, 6.988], [1.743, -9.268, 6.988], [1.743, -4.618, 6.988], [7.082, -9.268, 6.988], [7.082, -4.618, 6.988], [3.294, -8.6, 6.983], [3.294, -3.95, 6.983], [8.633, -8.6, 6.983], [8.633, -3.95, 6.983], [2.046, -6.275, 6.983], [2.046, -1.625, 6.983], [7.385, -6.275, 6.983], [7.385, -10.926, 6.983], [4.328, -6.565, 8.359], [4.328, -1.914, 8.359], [9.667, -6.565, 8.359], [9.667, -11.215, 8.359], [1.012, -8.89, 8.359], [1.012, -4.24, 8.359], [6.351, -8.89, 8.359], [6.351, -4.24, 8.359], [4.501, -9.295, 8.622], [4.501, -4.645, 8.622], [9.841, -9.295, 8.622], [9.841, -4.645, 8.622], [0.838, -6.97, 8.622], [0.838, -2.32, 8.622], [6.178, -6.97, 8.622], [6.178, -11.621, 8.622], [3.498, -6.969, 10.039], [3.501, -2.311, 10.036], [8.831, -6.965, 10.039], [8.841, -11.616, 10.038], [1.83, -9.287, 10.037], [1.831, -4.644, 10.044], [7.156, -9.301, 10.037], [7.183, -4.629, 10.043], [3.688, -8.895, 10.278], [3.694, -4.237, 10.337], [9.008, -8.899, 10.331], [9.058, -4.232, 10.294], [1.634, -6.57, 10.35], [1.638, -1.91, 10.288], [6.966, -6.553, 10.308], [6.979, -11.227, 10.315], [0.899, -6.94, 11.717], [0.919, -2.297, 11.659], [6.254, -6.949, 11.681], [6.255, -11.586, 11.691], [4.389, -9.269, 11.661], [4.429, -4.612, 11.702], [9.749, -9.266, 11.695], [9.743, -4.62, 11.683], [0.611, -8.589, 11.761], [0.617, -3.956, 11.666], [5.94, -8.602, 11.675], [5.973, -3.943, 11.731], [4.707, -6.268, 11.722], [4.704, -10.926, 11.69], [10.054, -6.274, 11.686], [10.032, -10.922, 11.736], [1.654, -6.474, 13.058], [1.694, -1.939, 12.993], [7.028, -6.588, 13.017], [7.015, -11.131, 13.019], [3.599, -8.862, 12.973], [3.684, -4.188, 13.053], [9.012, -8.822, 13.044], [8.934, -4.243, 12.992], [1.85, -9.394, 13.297], [1.849, -4.528, 13.217], [7.165, -9.22, 13.182], [7.176, -4.728, 13.284], [3.476, -7.008, 13.236], [3.491, -2.272, 13.222], [8.846, -6.903, 13.255], [8.79, -11.702, 13.27], [12.094, -17.372, 16.129], [11.201, -14.357, 16.213], [11.508, -11.407, 15.368], [9.274, -18.688, 15.536], [15.139, -18.23, 15.553], [14.516, -14.976, 16.196], [14.354, -11.869, 16.297], [8.116, -13.952, 16.312], [17.436, -15.882, 15.7], [17.446, -21.463, 15.993], [10.891, -16.336, 18.693], [9.942, -12.886, 18.643], [8.946, -9.764, 18.599], [7.828, -15.921, 18.736], [14.163, -16.848, 18.647], [13.124, -13.561, 18.686], [12.104, -19.626, 18.508], [17.327, -17.214, 18.66], [16.473, -14.011, 18.553], [15.386, -19.895, 18.728], [10.713, -18.244, 21.18], [9.645, -14.989, 21.18], [8.577, -11.734, 21.18], [7.509, -17.779, 21.18], [13.917, -18.709, 21.18], [12.849, -15.454, 21.18], [11.781, -12.199, 21.18], [17.12, -19.174, 21.18], [16.052, -15.919, 21.18], [14.984, -12.664, 21.18], [12.527, -17.274, 23.879], [11.46, -14.018, 23.879], [10.392, -10.763, 23.879], [9.324, -16.808, 23.879], [15.731, -17.738, 23.879], [14.663, -14.483, 23.879], [13.595, -20.529, 23.879], [8.256, -13.553, 23.879], [17.867, -14.948, 23.879], [16.799, -20.994, 23.879]]}, "notes_on_the_results": {"warnings": ["The first layer's atoms have moved sideways against one another by 0.7 Å in rms, so that layer has turned or rearranged under the rest of the film, and the results are for that structure. In PET-MAD this placing takes 0.15 J/m² to part, against a median of 0.14 for all 16."]}, "run_times": ["search of a film's placings with PET-MAD (136 atoms): 130 s on 16 vCPUs (AMD EPYC).", "r²SCAN+rVV10 relaxation of a slab, 5 runs (40 to 136 atoms): 54 to 494 s each on 16 vCPUs (AMD EPYC, Intel Xeon).", "r²SCAN+rVV10 levels of a slab (136 atoms): 97 s on 16 vCPUs (AMD EPYC)."]}